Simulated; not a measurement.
{"formula": "CrPSeS3", "space_group": "C2/m", "property": "lattice thermal conductivity", "of": {"temperature_K": 600}, "method": {"name": "the phonons' Boltzmann equation with three-phonon, four-phonon and isotope scattering but none by spins, and wave-like tunnelling between branches, on forces from r²SCAN+rVV10", "program": "The DFT code, phono3py 4.13 and FourPhonon 1.3, with our own scripts for the force constants", "known_error": "In our test of r²SCAN+rVV10 near 300 K on 14 crystals of layers or chains, and none of molecules, it was typically a factor of 1.4 from the measured value, and mostly too high. None of those was a metal or a magnet, or held hydrogen."}, "notes": ["Se and S are ordered here on sites with like surroundings, over which a real sample may mix them at random. The conductivity is the ordered model's. Scattering by disorder is left out, so the disordered alloy's may be several times lower, above all where it mixes unlike masses.", "The conductivity is a mean over directions, for the perfect lattice as it is at 0 K, whether or not that survives to this temperature.", "The force constants were fitted to the forces in 58 randomly displaced supercells, with Born charges found by perturbation theory with PBEsol+U, on the crystal as relaxed in that, with a U of 2.8 eV on Cr.", "Across weak bonds the value is the least sure: in three layered crystals, other random supercells moved it by 11 to 24%, and the ratio of the best direction to the worst by up to 37%.", "The forces are those of the antiferromagnetic state that was calculated, at 0 K. Heat that the spins carry is left out, and so is their scattering of phonons. That scattering would lower the lattice's part, above all where the spins are disordered. In our test at 300 K, MnF₂, MnO and MnTe, and NiO and Fe₂O₃ with a U, came out at 0.7 to 1.4 times their measured conductivities, but Cr₂O₃ at 3.4 times.", "The strongest bonds set the cubic forces' share, which says little of a loosely held atom.", "The carriers' medians are weighted by the heat that each mode carries, and that of the free path needn't be the product of the other two. These medians follow whichever modes still carry the heat, so more scattering can raise them.", "The carriers' speed along a direction is only its part that way, and the figures that name no direction are of the mean.", "Branches are counted from the lowest at each wavevector.", "The phonons' mesh has 810 wavevectors, and a listed mode's share of the heat is that of all its equivalent wavevectors together. The modes nearest Γ also stand for the longer waves that the mesh misses, so their shares, and those of the lowest frequencies, depend on the mesh.", "Tunnelling between branches is in the conductivity, and is left out of the shares of the heat and of the medians.", "An element's sites are numbered in the order in which the structure lists them.", "The heat capacity and the diffusivity too are the vibrations' alone.", "Wavevectors q are in the reciprocal axes of the conventional cell.", "The remaining notes are on the crystal's structure and ground state.", "Without a U, the gap in r²SCAN+rVV10 of a compound with moments on an open d shell can be several times too narrow.", "r²SCAN+rVV10 can choose the wrong magnetic order, or give one to a crystal that really has none."], "structure": {"cell": {"a": 11.202, "b": 7.388, "c": 6.185, "beta": 90.9}, "sites": [["Cr", "4g", 0, 0.24, 0], ["P", "4i", 0.1979, 0, 0.837], ["Se", "4i", 0.3978, 0, 0.7947], ["S", "4i", 0.1262, 0, 0.1467], ["S", "8j", 0.1347, 0.2312, 0.7042]], "relaxed_in": "r²SCAN+rVV10", "starting_structure": "a calculated one from the Open Quantum Materials Database"}, "values": {"conductivity_W_per_m_K": 3.9, "conductivity_by_axis_W_per_m_K": {"a": 6.3, "b": 4.5, "c": 0.81}, "isotopically_pure_conductivity_W_per_m_K": 3.9, "conductivity_in_100_nm_grains_W_per_m_K": 2.6, "conductivity_by_axis_within_one_100_nm_grain_W_per_m_K": {"a": 4.2, "b": 3.2, "c": 0.53}, "frequency_below_which_heat_is_carried_in_100_nm_grains_cm-1": {"50%": 54, "90%": 143}, "percent_of_heat_by_the_lowest_three_branches_in_100_nm_grains": 78, "lattice_thermal_diffusivity_mm2_per_s": 2.1, "isochoric_heat_capacity_MJ_per_m3_K": 1.86, "heat_carriers": {"median_free_path_nm": 35, "median_speed_km_per_s": 2.6, "median_lifetime_ps": 12, "percent_of_heat_capacity_that_carries_half_the_heat": 1.1}, "heat_carriers_along_the_best_direction": {"median_speed_km_per_s": 2.6, "median_lifetime_ps": 12, "percent_of_heat_capacity_that_carries_half_the_heat": 0.61}, "heat_carriers_along_the_worst_direction": {"median_speed_km_per_s": 1.5, "median_lifetime_ps": 21, "percent_of_heat_capacity_that_carries_half_the_heat": 0.16}, "frequency_below_which_heat_is_carried_cm-1": {"50%": 46, "90%": 125}, "percent_of_heat_by_frequency_cm-1": {"0 to 40": 40, "40 to 60": 26, "60 to 80": 17, "80 to 100": 3, "100 to 120": 3, "120 to 140": 3, "140 to 160": 2, "160 to 180": 2, "over 180": 4}, "percent_of_heat_by_branch": {"1": 23, "2": 32, "3": 29, "4": 2, "5": 1, "6": 1, "7 to 36": 12}, "modes_that_carry_the_most_heat": [{"branch": 3, "at": "q = (1/5, 0, 0)", "equivalent_wavevectors": 2, "frequency_cm-1": 34, "speed_km_per_s": 5.6, "lifetime_ps": 45, "percent_of_heat": 3.1}, {"branch": 3, "at": "q = (0, 1/9, 0)", "equivalent_wavevectors": 2, "frequency_cm-1": 24, "speed_km_per_s": 4.7, "lifetime_ps": 64, "percent_of_heat": 2.4}, {"branch": 2, "at": "q = (1/5, 1/9, 0)", "equivalent_wavevectors": 4, "frequency_cm-1": 23, "speed_km_per_s": 3.1, "lifetime_ps": 69, "percent_of_heat": 2.4}, {"branch": 3, "at": "q = (0, 1/9, 1/9)", "equivalent_wavevectors": 4, "frequency_cm-1": 27, "speed_km_per_s": 4.0, "lifetime_ps": 35, "percent_of_heat": 2.0}, {"branch": 3, "at": "q = (1/5, 0, −1/9)", "equivalent_wavevectors": 2, "frequency_cm-1": 36, "speed_km_per_s": 5.2, "lifetime_ps": 39, "percent_of_heat": 1.9}, {"branch": 3, "at": "q = (1/5, 0, 1/9)", "equivalent_wavevectors": 2, "frequency_cm-1": 36, "speed_km_per_s": 5.3, "lifetime_ps": 32, "percent_of_heat": 1.6}, {"branch": 2, "at": "q = (0, 1/9, 1/9)", "equivalent_wavevectors": 4, "frequency_cm-1": 21, "speed_km_per_s": 3.4, "lifetime_ps": 35, "percent_of_heat": 1.4}, {"branch": 3, "at": "q = (1/5, 1/9, 0)", "equivalent_wavevectors": 4, "frequency_cm-1": 44, "speed_km_per_s": 5.4, "lifetime_ps": 14, "percent_of_heat": 1.4}], "heat_capacity_weighted_anharmonic_linewidth_percent_of_frequency": 1.7, "cubic_forces_at_classical_thermal_displacements_percent_of_harmonic": 22, "four_phonon_percent_of_heat_carrying_phonons_scattering": 11, "tunnelling_percent_of_conductivity": 4}, "ground_state": {"method": "r²SCAN+rVV10", "program": "dft", "energy_above_hull_meV_per_atom": 0, "magnetic_order": "antiferromagnetic"}, "notes_on_the_results": {"notes": ["The conductivity would be 15% higher without four-phonon scattering, and 3% lower in the relaxation-time approximation.", "Our own correction for the longest sound waves, which phono3py's mesh samples poorly, gives 11% of the conductivity.", "The grains' walls are taken to scatter every phonon. The conductivity in grains includes 0.15 W/(m K) of tunnelling, which was calculated again with the walls' scattering added to the modes' widths. The values by axis within one grain include tunnelling.", "Tunnelling isn't calculated again for the mean values without four-phonon scattering and with one isotope of each element, but is held at 0.15 W/(m K).", "By the fitted force constants, the lowest optical mode at Γ is 78 cm⁻¹, with 74% of its kinetic energy on S (68% on S2), 13% on Se and 13% on Cr; and the lowest mode of the waves that double the cell, at q = (0, 0, 1/2), is 31 cm⁻¹, moving the atoms mostly along a, with 35% of its kinetic energy on S (22% on S2 and 13% on S1), 32% on Se, 21% on Cr and 12% on P. Under 40 cm⁻¹ the fit can be off by tens of cm⁻¹, and can hide a weak instability. A mode can be low because its atoms are heavy, so these shares needn't show which atom is held most loosely.", "A separate calculation of its harmonic spectrum, by frozen waves, found no imaginary mode at its own wavevectors."]}, "run_times": {"this_property": ["Drawing of randomly displaced supercells: 2 s on 4 vCPUs (AMD EPYC).", "r²SCAN+rVV10 single point, 62 runs (spin-polarised): from 28 s (72 atoms, 6 k-points) to 2.7 min (120 atoms, 2×2×2 k-mesh) on 16 vCPUs, summing to 62 min.", "PBEsol+U single point (24 atoms, 16 k-points, spin-polarised): 17 s on 4 vCPUs (AMD EPYC).", "PBEsol+U relaxation, 2 runs (24 atoms, spin-polarised): 16 s (16 k-points, 8 steps) and 19 s (72 k-points, 2 steps) on 16 vCPUs (AMD EPYC).", "PBEsol+U single point with band energies, 3 runs (24 atoms, 72 k-points, spin-polarised): from 19 s (bands at 53 k-points) to 23 s (bands at 21 k-points) on 16 vCPUs (AMD EPYC), summing to 63 s.", "PBEsol+U DFPT permittivity and Born charges with their ground state (24 atoms, 48 k-points, further k-points of its own for the field's response, spin-polarised): 3.0 min on 16 vCPUs (AMD EPYC).", "phono3py and FourPhonon, phonon Boltzmann transport with three-phonon scattering and randomly sampled four-phonon processes, after a fit of force constants to given forces (12 atoms, 810 three-phonon q-points): 5.4 min on 16 vCPUs (AMD EPYC).", "Together these used 19 vCPU-hours."]}}